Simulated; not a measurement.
{"material": "NiZn on AlN(0001)", "family": "contacts to nitride semiconductors", "design": {"semiconductor": "AlN", "face": "(0001)", "contact": "NiZn"}, "name": "NiZn on AlN(0001)", "semiconductor": "AlN", "semiconductor_face": "(0001)", "contact": "NiZn", "contact_structure": "relaxed from COD 1538139", "contact_space_group": "P4/mmm", "spin": "none, so any magnetic order is left out", "terminating_element": null, "segregated_element": null, "method": "Periodic cells of alternating semiconductor and contact, each with two interfaces and its own orientation of the contact, which takes the strain. The learned potential PET-MAD chose each cell's endings and arrangement. Our DFT code then relaxed all but the semiconductor's middle in r²SCAN (PAW, 480 eV). A barrier joins r²SCAN's Fermi level to the bulk's HSE06 band edges through the electrostatic potential in that middle, with spin–orbit coupling in the valence edge. It is the named face's, and the interface energy is the mean of that face's and the opposite one's. The interface energy is against the bulk semiconductor and the strained contact, whose strain energy is the learned potential's, at the chemical potentials given, which are in the middle of any range that is left free, and against the pure element for any added atoms. That with no reservoir has each cell at the potentials that favour it least, of those that the two crystals allow. A relaxation has settled once its forces are under 0.12 eV/Å and the next step promises under 0.03 eV, or once they are under 0.35 eV/Å and two steps have gained under 0.03 eV.", "check_against_measurements": {"summary": "This method failed its comparison with measurements on such contacts. Against published electron barriers of 13 contacts on GaN and AlN, it was 1.16 eV off (root mean square), though studies of n-type and p-type layers differ by more than that among themselves. Within one study, the difference between two contacts was 1.00 eV off, which is worse than the 0.42 eV of predicting none. AlGaN₂, BN, most compounds and interface energies are unchecked. That comparison came before the search was made to favour stoichiometric faces, and a rerun of most of its cases was still worse than predicting none. The calculated gaps of GaN and AlN are 3.15 and 5.61 eV, against a measured 3.43 (Liu et al., MRS Proceedings) and 6.02 (Physical Review B 82, 075208, 2010). So these values are this method's, and aren't known to be a real contact's.", "properties": {}}, "notes": ["on this polar face the barrier is rough, as the potential's slope in the semiconductor's middle is followed in a straight line to the face", "every interface is clean and at 0 K; the search lets the outer 3 to 4 Å of each crystal mix, which for a reactive metal can take up most or all of the contact, as that may be only 11 Å thick", "the search is short and can miss the lowest arrangement, and the barriers have no image lowering or band bending", "the k-mesh is shifted to leave out the zone's centre, so states at a band's very edge aren't sampled; a negative barrier means that the Fermi level lies in the band, and its size is rough", "VASP supplied the band edges' small steps from the k-mesh to the true extrema, and the spin–orbit shift", "in choosing the cells, any more or less N than a stoichiometric face has was priced at whichever end of the semiconductor's range of chemical potentials favours it least", "the search could add or remove outer atoms, so the element that meets the contact needn't be the one that usually ends this face"], "electron_barrier_eV": 2.21, "hole_barrier_eV": 3.4, "hse06_band_gap_eV": 5.61, "interface_energy_J_per_m2": 2.02, "interface_energy_with_no_reservoir_J_per_m2": 2.18, "values_are": "means over the cells", "cells_without_a_result": 0, "barrier_standard_error_eV": 0.25, "barrier_standard_error_is": "from these cells' scatter", "chemical_potentials_against_the_elements_eV": {"Al": -1.63, "N": -1.63, "Ni": -0.25, "Zn": -0.25}, "cells": [{"contact_face": "(001)", "contact_strains_percent": [1.1, 0.0], "area_angstrom2": 58.5, "formula": "Al63N63Ni26Zn32", "electron_barrier_eV": 2.17, "hole_barrier_eV": 3.44, "interface_energy_J_per_m2": 1.95, "rough_electron_barrier_at_the_opposite_face_eV": 3.35, "k_mesh": [6, 4, 1], "largest_force_eV_per_angstrom": 0.022, "relaxation_settled": true, "thickest_mixed_layer_angstrom": 0.0, "contact_atoms": 58, "contact_atoms_over_3.6_angstrom_from_the_semiconductors": 40, "structure_from_the_learned_potential": {"lattice_angstrom": [[0.0, 5.38, 0.0], [-10.871, -2.69, 0.0], [0.208, 1.306, 34.666]], "species": ["Zn", "Zn", "Zn", "Zn", "Zn", "Zn", "Zn", "Zn", "Ni", "Ni", "Ni", "Ni", "Ni", "Ni", "Ni", "Ni", "Zn", "Zn", "Zn", "Zn", "Zn", "Zn", "Zn", "Zn", "N", "N", "N", "N", "N", "N", "N", "Al", "Al", "Al", "Al", "Al", "Al", "Al", "N", "N", "N", "N", "N", "N", "N", "Al", "Al", "Al", "Al", "Al", "Al", "Al", "N", "N", "N", "N", "N", "N", "N", "Al", "Al", "Al", "Al", "Al", "Al", "Al", "N", "N", "N", "N", "N", "N", "N", "Al", "Al", "Al", "Al", "Al", "Al", "Al", "N", "N", "N", "N", "N", "N", "N", "Al", "Al", "Al", "Al", "Al", "Al", "Al", "N", "N", "N", "N", "N", "N", "N", "Al", "Al", "Al", "Al", "Al", "Al", "Al", "N", "N", "N", "N", "N", "N", "N", "Al", "Al", "Al", "Al", "Al", "Al", "Al", "N", "N", "N", "N", "N", "N", "N", "Al", "Al", "Al", "Al", "Al", "Al", "Al", "N", "N", "N", "N", "N", "N", "N", "Al", "Al", "Al", "Al", "Al", "Al", "Al", "Ni", "Ni", "Zn", "Zn", "Zn", "Zn", "Zn", "Zn", "Zn", "Zn", "Ni", "Ni", "Ni", "Ni", "Ni", "Ni", "Ni", "Ni", "Zn", "Zn", "Zn", "Zn", "Zn", "Zn", "Zn", "Zn", "Ni", "Ni", "Ni", "Ni", "Ni", "Ni", "Ni", "Ni"], "cartesian_positions_angstrom": [[-1.341, 2.769, -15.436], [-9.517, 0.081, -15.438], [-4.091, 2.769, -15.4], [-6.829, 0.079, -15.405], [-4.084, 0.08, -15.381], [-6.835, 2.771, -15.388], [-1.336, 0.082, -15.388], [-9.522, 2.772, -15.39], [0.002, 1.481, -13.818], [0.001, 4.059, -13.814], [-2.707, 4.076, -13.828], [-2.712, 1.459, -13.827], [-8.18, 1.388, -13.804], [-8.175, -1.23, -13.806], [-5.453, -1.269, -13.817], [-5.459, 1.422, -13.816], [-1.293, 0.094, -12.248], [-9.599, 2.785, -12.23], [-3.912, 0.083, -12.218], [-6.969, 2.775, -12.206], [-1.426, 2.766, -12.196], [-9.464, 0.078, -12.184], [-4.234, 2.766, -12.198], [-6.649, 0.077, -12.185], [-10.87, -2.69, -10.34], [-3.118, -0.002, -10.289], [-7.754, 2.687, -10.281], [-6.228, -0.007, -10.226], [-4.645, 2.683, -10.232], [-1.548, 2.678, -10.218], [-9.324, -0.012, -10.212], [-9.313, 1.779, -9.669], [-1.559, 4.469, -9.675], [-10.872, -0.91, -9.665], [-4.668, -0.909, -9.658], [-3.101, 1.78, -9.659], [-6.202, 1.781, -9.655], [-7.771, -0.91, -9.653], [-9.32, 1.798, -7.779], [-1.551, 4.488, -7.783], [-10.871, -0.907, -7.769], [-4.658, -0.896, -7.765], [-6.212, 1.793, -7.763], [-3.104, 1.787, -7.764], [-7.767, -0.903, -7.76], [-9.321, -0.002, -7.178], [-1.552, 2.688, -7.18], [-6.214, -0.002, -7.171], [-4.656, 2.688, -7.172], [-7.764, 2.688, -7.168], [-0.001, -0.001, -7.169], [-3.106, -0.001, -7.17], [-9.319, -0.0, -5.278], [-6.212, -0.002, -5.273], [-7.767, 2.687, -5.272], [-3.104, -0.003, -5.274], [-4.658, 2.688, -5.274], [-0.001, -0.002, -5.274], [-1.552, 2.69, -5.28], [-0.001, 1.793, -4.683], [-7.766, -0.897, -4.682], [-9.319, 1.791, -4.679], [-4.659, -0.898, -4.681], [-6.212, 1.792, -4.68], [-1.553, 4.481, -4.679], [-3.105, 1.792, -4.682], [0.0, 1.793, -2.781], [-7.765, -0.897, -2.781], [-9.318, 1.793, -2.781], [-4.659, -0.897, -2.781], [-6.212, 1.793, -2.781], [-1.553, 4.483, -2.781], [-3.106, 1.793, -2.781], [-9.318, 0.0, -2.193], [-6.212, 0.0, -2.193], [-7.765, 2.69, -2.193], [-3.106, 0.0, -2.193], [-4.659, 2.69, -2.193], [0.0, 0.0, -2.193], [-1.553, 2.69, -2.193], [-9.318, 0.0, -0.294], [-6.212, 0.0, -0.294], [-7.765, 2.69, -0.294], [-3.106, 0.0, -0.294], [-4.659, 2.69, -0.294], [0.0, 0.0, -0.294], [-1.553, 2.69, -0.294], [0.0, 1.793, 0.294], [-7.765, -0.897, 0.294], [-9.318, 1.793, 0.294], [-4.659, -0.897, 0.294], [-6.212, 1.793, 0.294], [-1.553, 4.483, 0.294], [-3.106, 1.793, 0.294], [0.0, 1.793, 2.193], [-7.765, -0.897, 2.193], [-9.318, 1.793, 2.193], [-4.659, -0.897, 2.193], [-6.212, 1.793, 2.193], [-1.553, 4.483, 2.193], [-3.106, 1.793, 2.193], [-9.318, 0.0, 2.781], [-6.212, 0.0, 2.781], [-7.765, 2.69, 2.781], [-3.106, 0.0, 2.781], [-4.659, 2.69, 2.781], [0.0, 0.0, 2.781], [-1.553, 2.69, 2.781], [-9.318, -0.0, 4.699], [-6.208, 0.001, 4.689], [-7.763, 2.689, 4.696], [-3.107, 0.001, 4.69], [-4.658, 2.691, 4.69], [-0.002, -0.001, 4.696], [-1.557, 2.69, 4.69], [-0.009, 1.795, 5.254], [-7.756, -0.895, 5.254], [-9.318, 1.796, 5.256], [-4.656, -0.897, 5.264], [-6.204, 1.792, 5.259], [-1.561, 4.482, 5.26], [-3.109, 1.792, 5.264], [-7.751, -0.894, 7.176], [-1.561, 4.483, 7.179], [-6.203, 1.792, 7.178], [-0.013, 1.796, 7.177], [-4.655, -0.896, 7.181], [-3.108, 1.793, 7.182], [-9.318, 1.797, 7.191], [-9.318, -0.015, 7.697], [-0.017, 0.003, 7.71], [-7.747, 2.693, 7.709], [-6.194, 0.004, 7.748], [-1.57, 2.695, 7.749], [-4.653, 2.695, 7.753], [-3.111, 0.005, 7.754], [-9.318, -0.027, 9.621], [-0.019, -0.002, 9.642], [-7.748, 2.687, 9.64], [-4.659, 2.698, 9.67], [-3.108, 0.008, 9.673], [-6.196, 0.008, 9.683], [-1.57, 2.7, 9.685], [-9.318, 1.746, 10.087], [-7.756, -0.872, 10.215], [-0.01, 1.819, 10.216], [-6.177, 1.793, 10.273], [-1.589, 4.484, 10.277], [-3.121, 1.792, 10.303], [-4.647, -0.9, 10.304], [-7.908, 2.703, 11.715], [-10.722, 2.705, 11.719], [-3.873, 4.07, 12.891], [-3.883, 1.382, 12.895], [-6.419, -1.261, 12.889], [-1.34, 1.428, 12.897], [-1.31, 4.038, 12.973], [-6.448, 1.35, 12.97], [-9.316, -1.208, 12.965], [-9.315, 1.298, 13.023], [-10.745, -2.625, 14.434], [-7.882, 2.756, 14.43], [-10.74, 0.03, 14.516], [-7.888, 0.029, 14.512], [-5.192, 0.041, 14.577], [-2.568, 2.733, 14.581], [-2.578, 0.045, 14.594], [-5.183, 2.738, 14.591], [-1.157, 4.086, 16.116], [-3.878, 4.078, 16.186], [-6.591, -1.31, 16.118], [-9.31, -1.316, 16.037], [-1.167, 1.38, 16.115], [-3.886, 1.388, 16.18], [-6.602, 1.397, 16.112], [-9.312, 1.405, 16.03], [-2.503, 0.05, 17.717], [-5.261, 0.042, 17.715], [-7.976, 0.035, 17.659], [-10.645, 0.031, 17.655], [-2.502, 2.722, 17.712], [-5.259, 2.73, 17.721], [-7.974, 2.739, 17.663], [-10.648, 2.742, 17.659]]}, "structure_relaxed_in_r2scan": {"lattice_angstrom": [[0.0, 5.38, 0.0], [-10.871, -2.69, 0.0], [0.208, 1.335, 34.691]], "species": ["Zn", "Zn", "Zn", "Zn", "Zn", "Zn", "Zn", "Zn", "Ni", "Ni", "Ni", "Ni", "Ni", "Ni", "Ni", "Ni", "Zn", "Zn", "Zn", "Zn", "Zn", "Zn", "Zn", "Zn", "N", "N", "N", "N", "N", "N", "N", "Al", "Al", "Al", "Al", "Al", "Al", "Al", "N", "N", "N", "N", "N", "N", "N", "Al", "Al", "Al", "Al", "Al", "Al", "Al", "N", "N", "N", "N", "N", "N", "N", "Al", "Al", "Al", "Al", "Al", "Al", "Al", "N", "N", "N", "N", "N", "N", "N", "Al", "Al", "Al", "Al", "Al", "Al", "Al", "N", "N", "N", "N", "N", "N", "N", "Al", "Al", "Al", "Al", "Al", "Al", "Al", "N", "N", "N", "N", "N", "N", "N", "Al", "Al", "Al", "Al", "Al", "Al", "Al", "N", "N", "N", "N", "N", "N", "N", "Al", "Al", "Al", "Al", "Al", "Al", "Al", "N", "N", "N", "N", "N", "N", "N", "Al", "Al", "Al", "Al", "Al", "Al", "Al", "N", "N", "N", "N", "N", "N", "N", "Al", "Al", "Al", "Al", "Al", "Al", "Al", "Ni", "Ni", "Zn", "Zn", "Zn", "Zn", "Zn", "Zn", "Zn", "Zn", "Ni", "Ni", "Ni", "Ni", "Ni", "Ni", "Ni", "Ni", "Zn", "Zn", "Zn", "Zn", "Zn", "Zn", "Zn", "Zn", "Ni", "Ni", "Ni", "Ni", "Ni", "Ni", "Ni", "Ni"], "cartesian_positions_angstrom": [[-1.346, 2.768, -15.429], [-9.511, 0.081, -15.424], [-4.103, 2.769, -15.38], [-6.835, 0.078, -15.387], [-4.094, 0.078, -15.357], [-6.842, 2.769, -15.365], [-1.337, 0.08, -15.37], [-9.521, 2.768, -15.36], [-0.003, 1.488, -13.808], [-0.004, 4.053, -13.799], [-2.713, 4.077, -13.809], [-2.72, 1.459, -13.813], [-8.178, 1.389, -13.77], [-8.176, -1.231, -13.777], [-5.46, -1.268, -13.787], [-5.467, 1.421, -13.787], [-1.289, 0.095, -12.275], [-9.626, 2.788, -12.241], [-3.901, 0.082, -12.204], [-6.995, 2.775, -12.178], [-1.427, 2.764, -12.186], [-9.468, 0.075, -12.169], [-4.242, 2.764, -12.185], [-6.651, 0.076, -12.164], [-10.866, -2.686, -10.324], [-3.13, 0.002, -10.262], [-7.738, 2.692, -10.243], [-6.233, -0.001, -10.201], [-4.639, 2.688, -10.212], [-1.547, 2.682, -10.206], [-9.324, -0.006, -10.194], [-9.307, 1.784, -9.667], [-1.56, 4.473, -9.679], [-10.872, -0.905, -9.667], [-4.673, -0.906, -9.651], [-3.099, 1.785, -9.657], [-6.194, 1.785, -9.645], [-7.772, -0.904, -9.645], [-9.319, 1.8, -7.762], [-1.551, 4.49, -7.771], [-10.872, -0.904, -7.756], [-4.66, -0.896, -7.745], [-6.208, 1.794, -7.741], [-3.102, 1.79, -7.748], [-7.768, -0.899, -7.739], [-9.321, -0.0, -7.178], [-1.551, 2.691, -7.182], [-6.213, -0.001, -7.168], [-4.654, 2.689, -7.169], [-7.764, 2.69, -7.168], [-0.0, 0.001, -7.171], [-3.105, 0.0, -7.172], [-9.32, 0.002, -5.27], [-6.212, -0.001, -5.263], [-7.766, 2.688, -5.264], [-3.104, -0.001, -5.267], [-4.657, 2.69, -5.264], [-0.0, -0.001, -5.268], [-1.552, 2.692, -5.273], [-0.0, 1.794, -4.687], [-7.766, -0.896, -4.687], [-9.318, 1.793, -4.684], [-4.658, -0.897, -4.685], [-6.211, 1.793, -4.684], [-1.552, 4.482, -4.684], [-3.104, 1.794, -4.687], [0.0, 1.793, -2.781], [-7.765, -0.897, -2.781], [-9.318, 1.793, -2.781], [-4.659, -0.897, -2.781], [-6.212, 1.793, -2.781], [-1.553, 4.483, -2.781], [-3.106, 1.793, -2.781], [-9.318, 0.0, -2.193], [-6.212, 0.0, -2.193], [-7.765, 2.69, -2.193], [-3.106, 0.0, -2.193], [-4.659, 2.69, -2.193], [0.0, 0.0, -2.193], [-1.553, 2.69, -2.193], [-9.318, 0.0, -0.294], [-6.212, 0.0, -0.294], [-7.765, 2.69, -0.294], [-3.106, 0.0, -0.294], [-4.659, 2.69, -0.294], [0.0, 0.0, -0.294], [-1.553, 2.69, -0.294], [0.0, 1.793, 0.294], [-7.765, -0.897, 0.294], [-9.318, 1.793, 0.294], [-4.659, -0.897, 0.294], [-6.212, 1.793, 0.294], [-1.553, 4.483, 0.294], [-3.106, 1.793, 0.294], [0.0, 1.793, 2.193], [-7.765, -0.897, 2.193], [-9.318, 1.793, 2.193], [-4.659, -0.897, 2.193], [-6.212, 1.793, 2.193], [-1.553, 4.483, 2.193], [-3.106, 1.793, 2.193], [-9.318, 0.0, 2.781], [-6.212, 0.0, 2.781], [-7.765, 2.69, 2.781], [-3.106, 0.0, 2.781], [-4.659, 2.69, 2.781], [0.0, 0.0, 2.781], [-1.553, 2.69, 2.781], [-9.318, -0.004, 4.69], [-6.208, -0.002, 4.683], [-7.763, 2.686, 4.687], [-3.107, -0.002, 4.684], [-4.658, 2.688, 4.684], [-0.002, -0.004, 4.686], [-1.557, 2.687, 4.682], [-0.008, 1.792, 5.261], [-7.756, -0.898, 5.262], [-9.318, 1.793, 5.262], [-4.656, -0.901, 5.273], [-6.205, 1.789, 5.267], [-1.56, 4.479, 5.267], [-3.109, 1.789, 5.273], [-7.751, -0.9, 7.167], [-1.56, 4.476, 7.17], [-6.204, 1.786, 7.171], [-0.013, 1.79, 7.167], [-4.655, -0.903, 7.176], [-3.11, 1.786, 7.176], [-9.317, 1.792, 7.173], [-9.318, -0.019, 7.716], [-0.015, -0.004, 7.733], [-7.75, 2.686, 7.734], [-6.195, -0.003, 7.769], [-1.569, 2.687, 7.769], [-4.654, 2.687, 7.777], [-3.109, -0.003, 7.776], [-9.318, -0.034, 9.612], [-0.016, -0.012, 9.632], [-7.748, 2.678, 9.633], [-4.654, 2.683, 9.679], [-3.109, -0.007, 9.678], [-6.189, -0.002, 9.682], [-1.575, 2.688, 9.681], [-9.318, 1.734, 10.122], [-7.754, -0.874, 10.245], [-0.012, 1.815, 10.245], [-6.179, 1.783, 10.299], [-1.584, 4.472, 10.298], [-3.119, 1.77, 10.344], [-4.644, -0.917, 10.342], [-7.918, 2.714, 11.727], [-10.718, 2.713, 11.728], [-3.903, 4.12, 12.914], [-3.856, 1.427, 12.909], [-6.449, -1.236, 12.909], [-1.312, 1.457, 12.912], [-1.315, 4.075, 12.996], [-6.445, 1.385, 12.991], [-9.319, -1.195, 12.978], [-9.318, 1.322, 13.043], [-10.75, -2.603, 14.474], [-7.882, 2.776, 14.468], [-10.738, 0.054, 14.545], [-7.892, 0.053, 14.539], [-5.193, 0.071, 14.596], [-2.568, 2.761, 14.6], [-2.575, 0.07, 14.627], [-5.182, 2.759, 14.618], [-1.154, 4.106, 16.163], [-3.879, 4.103, 16.225], [-6.59, -1.281, 16.152], [-9.311, -1.288, 16.073], [-1.168, 1.411, 16.156], [-3.892, 1.414, 16.218], [-6.61, 1.42, 16.151], [-9.313, 1.425, 16.069], [-2.506, 0.08, 17.769], [-5.263, 0.07, 17.768], [-7.976, 0.056, 17.713], [-10.642, 0.054, 17.712], [-2.513, 2.747, 17.768], [-5.269, 2.756, 17.772], [-7.977, 2.771, 17.713], [-10.644, 2.774, 17.711]]}}, {"contact_face": "(101)", "contact_strains_percent": [0.0, -0.9], "area_angstrom2": 66.8, "formula": "Al72N72Ni39Zn42", "electron_barrier_eV": 2.79, "hole_barrier_eV": 2.82, "interface_energy_J_per_m2": 1.98, "rough_electron_barrier_at_the_opposite_face_eV": 3.44, "k_mesh": [6, 2, 1], "largest_force_eV_per_angstrom": 0.015, "relaxation_settled": true, "thickest_mixed_layer_angstrom": 0.0, "contact_atoms": 81, "contact_atoms_over_3.6_angstrom_from_the_semiconductors": 60, "structure_from_the_learned_potential": {"lattice_angstrom": [[4.659, 2.69, 0.0], [-6.212, 10.759, 0.0], [-4.998, 3.692, 37.106]], "species": ["Ni", "Zn", "Zn", "Zn", "Zn", "Zn", "Ni", "Zn", "Ni", "Ni", "Ni", "Ni", "Zn", "Ni", "Ni", "Ni", "Zn", "Zn", "Zn", "Zn", "Zn", "N", "N", "N", "N", "N", "N", "N", "N", "Al", "Al", "Al", "Al", "Al", "Al", "Al", "Al", "N", "N", "N", "N", "N", "N", "N", "N", "Al", "Al", "Al", "Al", "Al", "Al", "Al", "Al", "N", "N", "N", "N", "N", "N", "N", "N", "Al", "Al", "Al", "Al", "Al", "Al", "Al", "Al", "N", "N", "N", "N", "N", "N", "N", "N", "Al", "Al", "Al", "Al", "Al", "Al", "Al", "Al", "N", "N", "N", "N", "N", "N", "N", "N", "Al", "Al", "Al", "Al", "Al", "Al", "Al", "Al", "N", "N", "N", "N", "N", "N", "N", "N", "Al", "Al", "Al", "Al", "Al", "Al", "Al", "Al", "N", "N", "N", "N", "N", "N", "N", "N", "Al", "Al", "Al", "Al", "Al", "Al", "Al", "Al", "N", "N", "N", "N", "N", "N", "N", "N", "Al", "Al", "Al", "Al", "Al", "Al", "Al", "Al", "N", "N", "N", "N", "N", "N", "N", "N", "Al", "Al", "Al", "Al", "Al", "Al", "Al", "Al", "Ni", "Zn", "Ni", "Zn", "Zn", "Zn", "Zn", "Zn", "Ni", "Ni", "Ni", "Ni", "Ni", "Ni", "Ni", "Ni", "Ni", "Ni", "Zn", "Zn", "Zn", "Zn", "Zn", "Zn", "Ni", "Zn", "Ni", "Zn", "Ni", "Zn", "Ni", "Zn", "Ni", "Zn", "Ni", "Zn", "Ni", "Zn", "Ni", "Zn", "Ni", "Zn", "Ni", "Zn", "Ni", "Zn", "Ni", "Zn", "Ni", "Zn", "Ni", "Zn", "Ni", "Zn", "Ni", "Zn", "Ni", "Zn", "Ni", "Zn"], "cartesian_positions_angstrom": [[-0.86, 3.062, -14.219], [-0.815, 5.487, -14.143], [1.282, 1.858, -14.146], [-0.539, 10.396, -14.113], [3.65, 3.316, -14.091], [1.616, 6.822, -14.097], [-2.944, 6.735, -14.117], [-2.778, 9.128, -14.06], [-2.67, 11.692, -14.097], [-4.953, 10.172, -14.099], [-0.52, 7.934, -14.092], [1.408, 4.359, -14.13], [2.634, 5.093, -12.204], [2.266, 2.572, -12.154], [0.221, 6.121, -12.152], [-4.235, 8.364, -12.099], [-3.487, 10.768, -12.094], [-1.756, 7.723, -12.09], [1.026, 8.439, -12.091], [-1.521, 12.768, -12.073], [0.147, 3.705, -12.053], [0.024, 5.362, -10.338], [1.557, 2.709, -10.322], [-1.521, 2.707, -10.299], [-4.655, 8.067, -10.246], [1.525, 8.086, -10.213], [-1.551, 13.412, -10.209], [-3.126, 10.75, -10.174], [-1.571, 8.052, -10.175], [0.018, 1.765, -9.718], [-1.566, 4.508, -9.718], [-1.552, 9.86, -9.682], [1.58, 4.493, -9.67], [-0.009, 7.164, -9.653], [3.096, 1.786, -9.646], [-4.661, 9.838, -9.61], [-3.128, 7.179, -9.609], [-1.546, 4.484, -7.809], [0.006, 1.796, -7.807], [1.558, 4.486, -7.789], [-1.549, 9.862, -7.766], [0.002, 7.154, -7.762], [3.093, 1.8, -7.756], [-4.662, 9.854, -7.728], [-3.114, 7.17, -7.728], [-1.543, 2.694, -7.195], [-1.551, 8.069, -7.171], [1.556, 8.06, -7.176], [-3.103, 10.758, -7.169], [-0.005, 0.005, -7.175], [-0.002, 5.372, -7.173], [1.546, 2.691, -7.173], [-0.008, 10.753, -7.144], [-0.004, 0.006, -5.275], [-1.553, 2.689, -5.291], [-3.102, 5.37, -5.276], [-0.003, 10.756, -5.255], [1.547, 2.693, -5.278], [0.001, 5.371, -5.278], [-1.55, 8.067, -5.272], [-3.105, 10.76, -5.27], [-3.108, 12.554, -4.682], [1.555, 4.483, -4.681], [0.0, 7.169, -4.682], [-1.556, 9.86, -4.674], [-0.002, 1.794, -4.68], [-1.552, 4.479, -4.68], [-3.104, 7.168, -4.681], [-4.661, 9.864, -4.681], [-3.106, 12.552, -2.781], [1.553, 4.483, -2.781], [0.0, 7.173, -2.781], [-1.553, 9.863, -2.781], [0.0, 1.793, -2.781], [-1.553, 4.483, -2.781], [-3.106, 7.173, -2.781], [-4.659, 9.863, -2.781], [0.0, 0.0, -2.193], [-1.553, 2.69, -2.193], [-3.106, 5.38, -2.193], [0.0, 10.759, -2.193], [1.553, 2.69, -2.193], [0.0, 5.38, -2.193], [-1.553, 8.069, -2.193], [-3.106, 10.759, -2.193], [0.0, 0.0, -0.294], [-1.553, 2.69, -0.294], [-3.106, 5.38, -0.294], [0.0, 10.759, -0.294], [1.553, 2.69, -0.294], [0.0, 5.38, -0.294], [-1.553, 8.069, -0.294], [-3.106, 10.759, -0.294], [-3.106, 12.552, 0.294], [1.553, 4.483, 0.294], [0.0, 7.173, 0.294], [-1.553, 9.863, 0.294], [0.0, 1.793, 0.294], [-1.553, 4.483, 0.294], [-3.106, 7.173, 0.294], [-4.659, 9.863, 0.294], [-3.106, 12.552, 2.193], [1.553, 4.483, 2.193], [0.0, 7.173, 2.193], [-1.553, 9.863, 2.193], [0.0, 1.793, 2.193], [-1.553, 4.483, 2.193], [-3.106, 7.173, 2.193], [-4.659, 9.863, 2.193], [0.0, 0.0, 2.781], [-1.553, 2.69, 2.781], [-3.106, 5.38, 2.781], [0.0, 10.759, 2.781], [1.553, 2.69, 2.781], [0.0, 5.38, 2.781], [-1.553, 8.069, 2.781], [-3.106, 10.759, 2.781], [-0.001, 0.001, 4.686], [-1.554, 2.691, 4.684], [-3.107, 5.381, 4.687], [-0.0, 10.76, 4.69], [1.552, 2.691, 4.69], [-0.001, 5.381, 4.689], [-1.553, 8.071, 4.684], [-3.107, 10.761, 4.685], [-3.105, 12.553, 5.266], [1.555, 4.486, 5.266], [-0.001, 7.176, 5.266], [-1.557, 9.862, 5.263], [-0.003, 1.794, 5.265], [-1.555, 4.483, 5.265], [-3.104, 7.174, 5.264], [-4.659, 9.866, 5.265], [-4.656, 9.87, 7.177], [-0.006, 1.794, 7.176], [-3.103, 12.555, 7.178], [-1.561, 9.861, 7.173], [-0.001, 7.177, 7.178], [-3.101, 7.177, 7.176], [1.558, 4.489, 7.18], [-1.556, 4.482, 7.176], [-0.007, 10.758, 7.723], [1.548, 2.689, 7.732], [-0.004, 5.38, 7.736], [-6.209, 10.761, 7.752], [1.553, 8.075, 7.746], [-3.103, 10.766, 7.757], [-1.548, 8.074, 7.757], [-1.548, 2.696, 7.761], [-0.019, 10.748, 9.627], [1.536, 2.695, 9.643], [-0.002, 5.364, 9.651], [-3.111, 5.402, 9.667], [-6.195, 10.747, 9.68], [-3.107, 10.782, 9.691], [-1.536, 8.063, 9.696], [-1.545, 2.697, 9.706], [1.551, 4.478, 10.221], [-3.126, 7.205, 10.237], [-4.638, 9.826, 10.248], [3.088, 1.834, 10.271], [0.028, 7.141, 10.28], [-1.568, 4.509, 10.316], [0.013, 1.776, 10.326], [-1.558, 9.867, 10.336], [-3.817, 8.564, 12.585], [2.802, 5.218, 12.619], [2.655, 2.74, 12.654], [-1.607, 7.46, 12.62], [-3.681, 11.037, 12.627], [-1.367, 12.381, 12.661], [0.697, 8.789, 12.654], [0.433, 3.859, 12.687], [0.594, 6.329, 12.654], [-1.743, 4.982, 12.75], [0.337, 1.399, 12.757], [-1.474, 9.916, 12.786], [-4.95, 10.55, 14.751], [1.533, 4.712, 14.756], [-2.865, 6.934, 14.721], [-0.561, 8.301, 14.742], [-2.619, 11.863, 14.739], [-0.82, 3.357, 14.765], [-2.783, 9.406, 14.74], [3.707, 3.586, 14.76], [1.627, 7.176, 14.757], [1.396, 2.265, 14.772], [-0.664, 5.841, 14.757], [-0.397, 10.786, 14.756], [0.33, 6.773, 16.818], [0.459, 9.241, 16.788], [2.402, 3.191, 16.831], [2.525, 5.657, 16.824], [-1.745, 10.354, 16.792], [-1.614, 12.827, 16.804], [-2.0, 5.424, 16.807], [-1.875, 7.891, 16.786], [0.068, 1.842, 16.823], [0.201, 4.311, 16.817], [-4.068, 9.018, 16.812], [-3.943, 11.489, 16.811], [1.192, 5.292, 18.886], [1.315, 7.752, 18.87], [-2.953, 12.467, 18.867], [3.393, 4.169, 18.883], [-0.889, 8.861, 18.837], [-0.76, 11.333, 18.853], [-1.141, 3.94, 18.879], [-1.013, 6.399, 18.86], [-5.279, 11.112, 18.871], [1.056, 2.822, 18.887], [-3.211, 7.529, 18.836], [-3.081, 9.997, 18.858], [2.061, 3.804, 20.93], [2.198, 6.269, 20.952], [-2.102, 10.962, 20.909], [-1.947, 13.428, 20.933], [-0.037, 7.356, 20.928], [0.118, 9.826, 20.872], [-0.282, 2.432, 20.959], [-0.137, 4.901, 20.936], [-4.423, 9.607, 20.909], [-4.273, 12.087, 20.935], [-2.344, 6.041, 20.902], [-2.234, 8.486, 20.899]]}, "structure_relaxed_in_r2scan": {"lattice_angstrom": [[4.659, 2.69, 0.0], [-6.212, 10.759, 0.0], [-4.937, 3.491, 37.117]], "species": ["Ni", "Zn", "Zn", "Zn", "Zn", "Zn", "Ni", "Zn", "Ni", "Ni", "Ni", "Ni", "Zn", "Ni", "Ni", "Ni", "Zn", "Zn", "Zn", "Zn", "Zn", "N", "N", "N", "N", "N", "N", "N", "N", "Al", "Al", "Al", "Al", "Al", "Al", "Al", "Al", "N", "N", "N", "N", "N", "N", "N", "N", "Al", "Al", "Al", "Al", "Al", "Al", "Al", "Al", "N", "N", "N", "N", "N", "N", "N", "N", "Al", "Al", "Al", "Al", "Al", "Al", "Al", "Al", "N", "N", "N", "N", "N", "N", "N", "N", "Al", "Al", "Al", "Al", "Al", "Al", "Al", "Al", "N", "N", "N", "N", "N", "N", "N", "N", "Al", "Al", "Al", "Al", "Al", "Al", "Al", "Al", "N", "N", "N", "N", "N", "N", "N", "N", "Al", "Al", "Al", "Al", "Al", "Al", "Al", "Al", "N", "N", "N", "N", "N", "N", "N", "N", "Al", "Al", "Al", "Al", "Al", "Al", "Al", "Al", "N", "N", "N", "N", "N", "N", "N", "N", "Al", "Al", "Al", "Al", "Al", "Al", "Al", "Al", "N", "N", "N", "N", "N", "N", "N", "N", "Al", "Al", "Al", "Al", "Al", "Al", "Al", "Al", "Ni", "Zn", "Ni", "Zn", "Zn", "Zn", "Zn", "Zn", "Ni", "Ni", "Ni", "Ni", "Ni", "Ni", "Ni", "Ni", "Ni", "Ni", "Zn", "Zn", "Zn", "Zn", "Zn", "Zn", "Ni", "Zn", "Ni", "Zn", "Ni", "Zn", "Ni", "Zn", "Ni", "Zn", "Ni", "Zn", "Ni", "Zn", "Ni", "Zn", "Ni", "Zn", "Ni", "Zn", "Ni", "Zn", "Ni", "Zn", "Ni", "Zn", "Ni", "Zn", "Ni", "Zn", "Ni", "Zn", "Ni", "Zn", "Ni", "Zn"], "cartesian_positions_angstrom": [[-0.864, 3.076, -14.238], [-0.79, 5.517, -14.14], [1.298, 1.908, -14.134], [-0.523, 10.436, -14.108], [3.674, 3.338, -14.069], [1.634, 6.87, -14.078], [-2.926, 6.751, -14.097], [-2.758, 9.157, -14.032], [-2.658, 11.704, -14.07], [-4.94, 10.213, -14.086], [-0.515, 7.968, -14.078], [1.456, 4.417, -14.168], [2.658, 5.112, -12.188], [2.291, 2.581, -12.131], [0.259, 6.101, -12.133], [-4.208, 8.353, -12.098], [-3.523, 10.787, -12.066], [-1.752, 7.693, -12.067], [0.978, 8.468, -12.067], [-1.512, 12.739, -12.051], [0.21, 3.719, -12.163], [0.018, 5.378, -10.309], [1.562, 2.703, -10.297], [-1.532, 2.702, -10.276], [-4.654, 8.072, -10.225], [1.522, 8.095, -10.197], [-1.546, 13.41, -10.189], [-3.122, 10.75, -10.149], [-1.569, 8.059, -10.153], [0.018, 1.769, -9.721], [-1.565, 4.51, -9.725], [-1.548, 9.865, -9.675], [1.568, 4.49, -9.673], [-0.009, 7.168, -9.644], [3.096, 1.788, -9.638], [-4.658, 9.837, -9.601], [-3.128, 7.186, -9.604], [-1.547, 4.486, -7.8], [0.005, 1.796, -7.796], [1.554, 4.484, -7.779], [-1.547, 9.864, -7.75], [0.001, 7.159, -7.745], [3.095, 1.799, -7.74], [-4.662, 9.855, -7.711], [-3.113, 7.172, -7.714], [-1.545, 2.694, -7.199], [-1.551, 8.072, -7.167], [1.558, 8.06, -7.174], [-3.102, 10.758, -7.166], [-0.005, 0.007, -7.173], [-0.002, 5.372, -7.175], [1.545, 2.691, -7.174], [-0.007, 10.754, -7.14], [-0.003, 0.007, -5.268], [-1.553, 2.69, -5.288], [-3.101, 5.372, -5.269], [-0.002, 10.757, -5.247], [1.548, 2.692, -5.272], [-0.001, 5.373, -5.273], [-1.55, 8.068, -5.263], [-3.104, 10.761, -5.262], [-3.107, 12.554, -4.685], [1.554, 4.483, -4.686], [0.002, 7.17, -4.685], [-1.555, 9.861, -4.677], [-0.003, 1.796, -4.683], [-1.552, 4.478, -4.683], [-3.103, 7.169, -4.684], [-4.66, 9.865, -4.683], [-3.106, 12.552, -2.781], [1.553, 4.483, -2.781], [0.0, 7.173, -2.781], [-1.553, 9.863, -2.781], [0.0, 1.793, -2.781], [-1.553, 4.483, -2.781], [-3.106, 7.173, -2.781], [-4.659, 9.863, -2.781], [0.0, 0.0, -2.193], [-1.553, 2.69, -2.193], [-3.106, 5.38, -2.193], [0.0, 10.759, -2.193], [1.553, 2.69, -2.193], [0.0, 5.38, -2.193], [-1.553, 8.069, -2.193], [-3.106, 10.759, -2.193], [0.0, 0.0, -0.294], [-1.553, 2.69, -0.294], [-3.106, 5.38, -0.294], [0.0, 10.759, -0.294], [1.553, 2.69, -0.294], [0.0, 5.38, -0.294], [-1.553, 8.069, -0.294], [-3.106, 10.759, -0.294], [-3.106, 12.552, 0.294], [1.553, 4.483, 0.294], [0.0, 7.173, 0.294], [-1.553, 9.863, 0.294], [0.0, 1.793, 0.294], [-1.553, 4.483, 0.294], [-3.106, 7.173, 0.294], [-4.659, 9.863, 0.294], [-3.106, 12.552, 2.193], [1.553, 4.483, 2.193], [0.0, 7.173, 2.193], [-1.553, 9.863, 2.193], [0.0, 1.793, 2.193], [-1.553, 4.483, 2.193], [-3.106, 7.173, 2.193], [-4.659, 9.863, 2.193], [0.0, 0.0, 2.781], [-1.553, 2.69, 2.781], [-3.106, 5.38, 2.781], [0.0, 10.759, 2.781], [1.553, 2.69, 2.781], [0.0, 5.38, 2.781], [-1.553, 8.069, 2.781], [-3.106, 10.759, 2.781], [0.002, 0.002, 4.682], [-1.55, 2.692, 4.682], [-3.104, 5.381, 4.683], [0.002, 10.762, 4.687], [1.555, 2.692, 4.687], [0.003, 5.38, 4.686], [-1.55, 8.071, 4.68], [-3.104, 10.762, 4.681], [-3.102, 12.554, 5.269], [1.559, 4.487, 5.271], [0.002, 7.176, 5.268], [-1.554, 9.863, 5.266], [0.0, 1.794, 5.27], [-1.552, 4.483, 5.269], [-3.1, 7.175, 5.267], [-4.656, 9.869, 5.268], [-4.653, 9.872, 7.172], [-0.001, 1.794, 7.174], [-3.099, 12.557, 7.173], [-1.557, 9.862, 7.168], [0.004, 7.177, 7.171], [-3.095, 7.178, 7.17], [1.564, 4.491, 7.177], [-1.552, 4.484, 7.172], [-0.002, 10.76, 7.728], [1.553, 2.69, 7.744], [0.0, 5.382, 7.747], [-6.205, 10.762, 7.767], [1.555, 8.075, 7.757], [-3.1, 10.768, 7.767], [-1.542, 8.074, 7.768], [-1.541, 2.699, 7.775], [-0.015, 10.75, 9.615], [1.539, 2.696, 9.639], [0.002, 5.365, 9.646], [-3.114, 5.404, 9.663], [-6.194, 10.748, 9.681], [-3.105, 10.784, 9.682], [-1.533, 8.068, 9.687], [-1.539, 2.705, 9.699], [1.558, 4.48, 10.21], [-3.123, 7.21, 10.227], [-4.631, 9.825, 10.246], [3.088, 1.837, 10.284], [0.028, 7.141, 10.299], [-1.567, 4.518, 10.33], [0.016, 1.78, 10.348], [-1.555, 9.873, 10.34], [-3.859, 8.579, 12.57], [2.757, 5.241, 12.64], [2.609, 2.758, 12.661], [-1.647, 7.482, 12.629], [-3.73, 11.057, 12.648], [-1.404, 12.405, 12.666], [0.653, 8.807, 12.66], [0.392, 3.878, 12.692], [0.542, 6.345, 12.668], [-1.785, 5.008, 12.742], [0.286, 1.426, 12.763], [-1.524, 9.94, 12.76], [-4.978, 10.535, 14.768], [1.504, 4.692, 14.771], [-2.888, 6.917, 14.731], [-0.583, 8.29, 14.761], [-2.637, 11.853, 14.759], [-0.836, 3.349, 14.796], [-2.802, 9.392, 14.725], [3.685, 3.574, 14.765], [1.608, 7.157, 14.754], [1.374, 2.243, 14.776], [-0.687, 5.828, 14.759], [-0.419, 10.767, 14.735], [0.318, 6.746, 16.813], [0.446, 9.215, 16.794], [2.387, 3.162, 16.823], [2.51, 5.629, 16.848], [-1.752, 10.328, 16.776], [-1.629, 12.807, 16.827], [-2.01, 5.393, 16.798], [-1.889, 7.867, 16.797], [0.058, 1.818, 16.827], [0.188, 4.29, 16.849], [-4.084, 8.988, 16.787], [-3.958, 11.461, 16.826], [1.174, 5.279, 18.924], [1.305, 7.729, 18.871], [-2.971, 12.445, 18.894], [3.378, 4.144, 18.89], [-0.896, 8.846, 18.845], [-0.77, 11.315, 18.85], [-1.16, 3.925, 18.916], [-1.026, 6.38, 18.864], [-5.292, 11.098, 18.9], [1.045, 2.804, 18.895], [-3.23, 7.505, 18.841], [-3.094, 9.97, 18.847], [2.054, 3.78, 20.955], [2.19, 6.239, 20.983], [-2.113, 10.932, 20.914], [-1.953, 13.394, 20.957], [-0.039, 7.336, 20.931], [0.109, 9.804, 20.88], [-0.292, 2.408, 20.964], [-0.146, 4.874, 20.967], [-4.424, 9.591, 20.917], [-4.284, 12.062, 20.961], [-2.355, 6.013, 20.922], [-2.235, 8.452, 20.881]]}}, {"contact_face": "(001)", "contact_strains_percent": [0.0, -3.8], "area_angstrom2": 41.8, "formula": "Al45N45Ni25Zn30", "electron_barrier_eV": 2.33, "hole_barrier_eV": 3.28, "interface_energy_J_per_m2": 2.0, "rough_electron_barrier_at_the_opposite_face_eV": 3.21, "k_mesh": [6, 4, 1], "largest_force_eV_per_angstrom": 0.037, "relaxation_settled": true, "thickest_mixed_layer_angstrom": 0.0, "contact_atoms": 55, "contact_atoms_over_3.6_angstrom_from_the_semiconductors": 42, "structure_from_the_learned_potential": {"lattice_angstrom": [[0.0, 5.38, 0.0], [-7.765, -2.69, 0.0], [-0.52, -1.367, 38.281]], "species": ["Zn", "Zn", "Zn", "Zn", "Zn", "Zn", "Ni", "Ni", "Ni", "Ni", "Ni", "Ni", "Zn", "Zn", "Zn", "Zn", "Zn", "Zn", "N", "N", "N", "N", "N", "Al", "Al", "Al", "Al", "Al", "N", "N", "N", "N", "N", "Al", "Al", "Al", "Al", "Al", "N", "N", "N", "N", "N", "Al", "Al", "Al", "Al", "Al", "N", "N", "N", "N", "N", "Al", "Al", "Al", "Al", "Al", "N", "N", "N", "N", "N", "Al", "Al", "Al", "Al", "Al", "N", "N", "N", "N", "N", "Al", "Al", "Al", "Al", "Al", "N", "N", "N", "N", "N", "Al", "Al", "Al", "Al", "Al", "N", "N", "N", "N", "N", "Al", "Al", "Al", "Al", "Al", "N", "N", "N", "N", "N", "Al", "Al", "Al", "Al", "Al", "Ni", "Zn", "Zn", "Zn", "Zn", "Zn", "Zn", "Ni", "Ni", "Ni", "Ni", "Ni", "Ni", "Zn", "Zn", "Zn", "Zn", "Zn", "Zn", "Ni", "Ni", "Ni", "Ni", "Ni", "Ni", "Zn", "Zn", "Zn", "Zn", "Zn", "Zn", "Ni", "Ni", "Ni", "Ni", "Ni", "Ni"], "cartesian_positions_angstrom": [[-0.245, 0.077, -15.522], [-2.843, 0.077, -15.519], [-5.421, 2.767, -15.496], [-5.435, 0.077, -15.494], [-2.834, 2.767, -15.48], [-0.253, 2.767, -15.481], [-1.543, 4.165, -13.854], [-1.544, 1.366, -13.851], [-6.719, 1.447, -13.846], [-4.134, -1.246, -13.846], [-4.13, 1.396, -13.846], [-6.724, -1.297, -13.845], [-2.772, 2.779, -12.246], [-0.308, 2.78, -12.248], [-5.542, 0.08, -12.21], [-5.308, 2.769, -12.206], [-2.9, 0.073, -12.193], [-0.194, 0.073, -12.191], [-1.553, 2.691, -10.336], [-6.206, -0.003, -10.268], [-4.666, 2.686, -10.264], [-3.102, -0.011, -10.214], [-0.004, 5.368, -10.212], [-7.763, -0.911, -9.665], [-3.108, 1.779, -9.665], [-1.553, 4.469, -9.657], [-4.657, -0.91, -9.653], [-6.214, 1.781, -9.652], [-0.003, 1.799, -7.776], [-3.102, 1.798, -7.776], [-1.552, 4.473, -7.765], [-4.66, -0.9, -7.763], [-6.21, 1.79, -7.762], [-0.001, 5.379, -7.177], [-3.105, -0.001, -7.177], [-4.659, 2.688, -7.168], [-6.211, -0.002, -7.168], [-1.553, 2.689, -7.163], [-6.214, -0.002, -5.272], [-3.106, -0.0, -5.278], [-4.657, 2.688, -5.273], [-0.0, -0.0, -5.278], [-1.553, 2.688, -5.27], [-0.0, 1.791, -4.677], [-4.658, -0.897, -4.68], [-6.212, 1.793, -4.68], [-1.553, 4.483, -4.68], [-3.106, 1.791, -4.677], [0.0, 1.793, -2.781], [-4.659, -0.897, -2.781], [-6.212, 1.793, -2.781], [-1.553, 4.483, -2.781], [-3.106, 1.793, -2.781], [-6.212, 0.0, -2.193], [-3.106, 0.0, -2.193], [-4.659, 2.69, -2.193], [0.0, 0.0, -2.193], [-1.553, 2.69, -2.193], [-6.212, 0.0, -0.294], [-3.106, 0.0, -0.294], [-4.659, 2.69, -0.294], [0.0, 0.0, -0.294], [-1.553, 2.69, -0.294], [0.0, 1.793, 0.294], [-4.659, -0.897, 0.294], [-6.212, 1.793, 0.294], [-1.553, 4.483, 0.294], [-3.106, 1.793, 0.294], [0.0, 1.793, 2.193], [-4.659, -0.897, 2.193], [-6.212, 1.793, 2.193], [-1.553, 4.483, 2.193], [-3.106, 1.793, 2.193], [-6.212, 0.0, 2.781], [-3.106, 0.0, 2.781], [-4.659, 2.69, 2.781], [0.0, 0.0, 2.781], [-1.553, 2.69, 2.781], [-6.21, 0.001, 4.693], [-3.108, 0.001, 4.693], [-4.658, 2.691, 4.696], [0.0, -0.001, 4.689], [-1.552, 2.689, 4.689], [0.0, 1.792, 5.258], [-4.659, -0.895, 5.265], [-6.214, 1.794, 5.262], [-1.553, 4.483, 5.258], [-3.104, 1.794, 5.262], [-1.55, 4.483, 7.169], [0.0, 1.793, 7.169], [-3.102, 1.795, 7.183], [-6.214, 1.795, 7.183], [-4.658, -0.893, 7.192], [-4.658, 2.688, 7.725], [-3.094, -0.001, 7.736], [-6.223, -0.0, 7.737], [-1.543, 2.695, 7.738], [-0.008, 0.006, 7.74], [-1.539, 2.692, 9.65], [-4.66, 2.69, 9.653], [-0.015, 0.003, 9.653], [-3.088, 0.001, 9.665], [-6.23, 0.001, 9.667], [-4.659, -0.854, 10.204], [-3.056, 1.781, 10.217], [-6.263, 1.782, 10.219], [-0.007, 1.781, 10.291], [-1.548, 4.469, 10.292], [-4.656, 2.707, 11.676], [-0.771, 4.08, 12.882], [-0.774, 1.392, 12.885], [-3.263, 4.146, 12.9], [-6.048, -1.235, 12.905], [-3.285, 1.355, 12.981], [-6.025, 1.354, 12.982], [-4.654, 2.781, 14.474], [-4.654, 0.042, 14.568], [-2.039, 0.054, 14.595], [-7.271, 0.055, 14.596], [-7.272, 2.749, 14.609], [-2.039, 2.75, 14.609], [-5.934, 1.412, 16.203], [-3.374, 1.412, 16.204], [-5.941, -1.296, 16.214], [-3.369, 4.084, 16.215], [-0.775, 1.402, 16.257], [-0.771, 4.092, 16.256], [-7.229, 0.057, 17.86], [-2.077, 2.745, 17.87], [-4.654, 2.745, 17.868], [-7.231, 2.743, 17.868], [-2.079, 0.055, 17.861], [-4.654, 0.056, 17.858], [-5.943, -1.287, 19.507], [-0.77, 1.401, 19.496], [-3.363, 1.4, 19.506], [-5.947, 1.399, 19.508], [-0.772, 4.09, 19.502], [-3.361, 4.092, 19.51], [-7.241, 0.049, 21.146], [-2.064, 2.735, 21.146], [-4.654, 2.74, 21.153], [-7.241, 2.749, 21.146], [-2.063, 0.063, 21.146], [-4.653, 0.059, 21.152]]}, "structure_relaxed_in_r2scan": {"lattice_angstrom": [[0.0, 5.38, 0.0], [-7.765, -2.69, 0.0], [-0.517, -1.352, 38.291]], "species": ["Zn", "Zn", "Zn", "Zn", "Zn", "Zn", "Ni", "Ni", "Ni", "Ni", "Ni", "Ni", "Zn", "Zn", "Zn", "Zn", "Zn", "Zn", "N", "N", "N", "N", "N", "Al", "Al", "Al", "Al", "Al", "N", "N", "N", "N", "N", "Al", "Al", "Al", "Al", "Al", "N", "N", "N", "N", "N", "Al", "Al", "Al", "Al", "Al", "N", "N", "N", "N", "N", "Al", "Al", "Al", "Al", "Al", "N", "N", "N", "N", "N", "Al", "Al", "Al", "Al", "Al", "N", "N", "N", "N", "N", "Al", "Al", "Al", "Al", "Al", "N", "N", "N", "N", "N", "Al", "Al", "Al", "Al", "Al", "N", "N", "N", "N", "N", "Al", "Al", "Al", "Al", "Al", "N", "N", "N", "N", "N", "Al", "Al", "Al", "Al", "Al", "Ni", "Zn", "Zn", "Zn", "Zn", "Zn", "Zn", "Ni", "Ni", "Ni", "Ni", "Ni", "Ni", "Zn", "Zn", "Zn", "Zn", "Zn", "Zn", "Ni", "Ni", "Ni", "Ni", "Ni", "Ni", "Zn", "Zn", "Zn", "Zn", "Zn", "Zn", "Ni", "Ni", "Ni", "Ni", "Ni", "Ni"], "cartesian_positions_angstrom": [[-0.245, 0.078, -15.53], [-2.845, 0.077, -15.524], [-5.427, 2.768, -15.491], [-5.44, 0.077, -15.489], [-2.837, 2.768, -15.466], [-0.254, 2.767, -15.472], [-1.542, 4.179, -13.852], [-1.545, 1.356, -13.848], [-6.719, 1.454, -13.834], [-4.142, -1.239, -13.836], [-4.136, 1.392, -13.836], [-6.728, -1.301, -13.832], [-2.766, 2.782, -12.28], [-0.323, 2.78, -12.277], [-5.564, 0.077, -12.2], [-5.293, 2.772, -12.196], [-2.908, 0.07, -12.186], [-0.191, 0.072, -12.18], [-1.554, 2.693, -10.321], [-6.194, -0.001, -10.239], [-4.676, 2.688, -10.236], [-3.098, -0.006, -10.201], [-0.007, 5.373, -10.197], [-7.762, -0.905, -9.67], [-3.109, 1.784, -9.67], [-1.553, 4.472, -9.662], [-4.652, -0.906, -9.651], [-6.218, 1.783, -9.65], [-0.003, 1.799, -7.764], [-3.102, 1.799, -7.764], [-1.553, 4.474, -7.752], [-4.659, -0.898, -7.746], [-6.21, 1.791, -7.745], [-0.002, 5.38, -7.179], [-3.103, 0.0, -7.179], [-4.657, 2.689, -7.171], [-6.212, -0.001, -7.171], [-1.552, 2.689, -7.167], [-6.213, -0.002, -5.267], [-3.105, 0.002, -5.271], [-4.657, 2.688, -5.267], [-0.0, 0.002, -5.271], [-1.553, 2.689, -5.265], [0.0, 1.792, -4.683], [-4.658, -0.897, -4.686], [-6.212, 1.793, -4.686], [-1.553, 4.484, -4.686], [-3.106, 1.792, -4.683], [0.0, 1.793, -2.781], [-4.659, -0.897, -2.781], [-6.212, 1.793, -2.781], [-1.553, 4.483, -2.781], [-3.106, 1.793, -2.781], [-6.212, 0.0, -2.193], [-3.106, 0.0, -2.193], [-4.659, 2.69, -2.193], [0.0, 0.0, -2.193], [-1.553, 2.69, -2.193], [-6.212, 0.0, -0.294], [-3.106, 0.0, -0.294], [-4.659, 2.69, -0.294], [0.0, 0.0, -0.294], [-1.553, 2.69, -0.294], [0.0, 1.793, 0.294], [-4.659, -0.897, 0.294], [-6.212, 1.793, 0.294], [-1.553, 4.483, 0.294], [-3.106, 1.793, 0.294], [0.0, 1.793, 2.193], [-4.659, -0.897, 2.193], [-6.212, 1.793, 2.193], [-1.553, 4.483, 2.193], [-3.106, 1.793, 2.193], [-6.212, 0.0, 2.781], [-3.106, 0.0, 2.781], [-4.659, 2.69, 2.781], [0.0, 0.0, 2.781], [-1.553, 2.69, 2.781], [-6.211, -0.003, 4.685], [-3.106, -0.003, 4.685], [-4.659, 2.688, 4.687], [0.0, -0.004, 4.682], [-1.554, 2.686, 4.682], [-0.001, 1.789, 5.264], [-4.659, -0.898, 5.27], [-6.213, 1.79, 5.267], [-1.552, 4.479, 5.264], [-3.106, 1.79, 5.267], [-1.553, 4.474, 7.162], [-0.001, 1.784, 7.163], [-3.105, 1.787, 7.172], [-6.214, 1.786, 7.173], [-4.659, -0.901, 7.18], [-4.66, 2.68, 7.75], [-3.096, -0.008, 7.755], [-6.222, -0.009, 7.756], [-1.547, 2.685, 7.757], [-0.007, -0.005, 7.757], [-1.532, 2.674, 9.656], [-4.66, 2.677, 9.647], [-0.021, -0.017, 9.655], [-3.084, -0.012, 9.665], [-6.235, -0.014, 9.666], [-4.658, -0.86, 10.234], [-3.055, 1.77, 10.25], [-6.264, 1.767, 10.252], [-0.005, 1.755, 10.32], [-1.549, 4.447, 10.32], [-4.658, 2.711, 11.686], [-0.784, 4.113, 12.889], [-0.76, 1.424, 12.892], [-3.278, 4.16, 12.909], [-6.034, -1.22, 12.919], [-3.277, 1.374, 12.996], [-6.03, 1.372, 12.992], [-4.653, 2.793, 14.499], [-4.654, 0.058, 14.579], [-2.038, 0.067, 14.605], [-7.268, 0.074, 14.608], [-7.269, 2.763, 14.622], [-2.036, 2.771, 14.621], [-5.929, 1.427, 16.218], [-3.375, 1.427, 16.216], [-5.94, -1.28, 16.227], [-3.369, 4.101, 16.227], [-0.776, 1.416, 16.268], [-0.768, 4.108, 16.272], [-7.23, 0.072, 17.87], [-2.08, 2.762, 17.879], [-4.652, 2.763, 17.882], [-7.227, 2.759, 17.879], [-2.077, 0.073, 17.872], [-4.652, 0.072, 17.873], [-5.94, -1.274, 19.524], [-0.768, 1.416, 19.508], [-3.364, 1.416, 19.522], [-5.948, 1.416, 19.523], [-0.773, 4.106, 19.52], [-3.36, 4.106, 19.532], [-7.239, 0.062, 21.163], [-2.062, 2.744, 21.165], [-4.655, 2.752, 21.178], [-7.242, 2.77, 21.162], [-2.064, 0.087, 21.165], [-4.655, 0.078, 21.173]]}}, {"contact_face": "(100)", "contact_strains_percent": [0.0, -2.8], "area_angstrom2": 33.4, "formula": "Al36N36Ni18Zn20", "electron_barrier_eV": 1.55, "hole_barrier_eV": 4.05, "interface_energy_J_per_m2": 2.14, "rough_electron_barrier_at_the_opposite_face_eV": 3.86, "k_mesh": [6, 6, 1], "largest_force_eV_per_angstrom": 0.008, "relaxation_settled": true, "thickest_mixed_layer_angstrom": 0.0, "contact_atoms": 38, "contact_atoms_over_3.6_angstrom_from_the_semiconductors": 28, "structure_from_the_learned_potential": {"lattice_angstrom": [[6.212, 0.0, 0.0], [-3.106, 5.38, 0.0], [0.002, -1.268, 36.468]], "species": ["Zn", "Zn", "Zn", "Zn", "Ni", "Ni", "Ni", "Ni", "Zn", "Zn", "Zn", "Zn", "N", "N", "N", "N", "Al", "Al", "Al", "Al", "N", "N", "N", "N", "Al", "Al", "Al", "Al", "N", "N", "N", "N", "Al", "Al", "Al", "Al", "N", "N", "N", "N", "Al", "Al", "Al", "Al", "N", "N", "N", "N", "Al", "Al", "Al", "Al", "N", "N", "N", "N", "Al", "Al", "Al", "Al", "N", "N", "N", "N", "Al", "Al", "Al", "Al", "N", "N", "N", "N", "Al", "Al", "Al", "Al", "N", "N", "N", "N", "Al", "Al", "Al", "Al", "Ni", "Ni", "Zn", "Zn", "Zn", "Zn", "Ni", "Ni", "Ni", "Ni", "Zn", "Zn", "Zn", "Zn", "Ni", "Ni", "Ni", "Ni", "Zn", "Zn", "Zn", "Zn", "Ni", "Ni", "Ni", "Ni"], "cartesian_positions_angstrom": [[-3.108, 5.373, -15.3], [-0.002, 5.373, -15.3], [3.104, 2.685, -15.173], [-0.002, 2.685, -15.172], [1.551, 1.25, -13.942], [4.656, 1.25, -13.942], [1.552, 4.118, -13.938], [-1.555, 4.118, -13.938], [3.105, -0.0, -12.304], [-0.0, -0.0, -12.304], [1.549, 2.681, -12.088], [4.655, 2.681, -12.088], [3.105, -0.002, -10.275], [-0.001, -0.002, -10.275], [4.658, 2.683, -10.182], [1.552, 2.683, -10.182], [-1.554, 4.496, -9.677], [1.552, 4.495, -9.677], [-0.001, 1.77, -9.645], [3.105, 1.77, -9.645], [-1.553, 4.487, -7.77], [1.553, 4.486, -7.77], [-0.0, 1.786, -7.754], [3.106, 1.786, -7.753], [-1.553, 2.691, -7.178], [1.553, 2.691, -7.178], [3.106, 5.375, -7.168], [3.106, -0.005, -7.168], [-0.0, -0.003, -5.268], [-1.553, 2.69, -5.274], [3.106, -0.003, -5.269], [1.553, 2.69, -5.274], [1.553, 4.481, -4.681], [3.106, 1.793, -4.685], [-1.553, 4.481, -4.681], [-0.0, 1.793, -4.685], [1.553, 4.483, -2.781], [3.106, 1.793, -2.781], [-1.553, 4.483, -2.781], [0.0, 1.793, -2.781], [0.0, 0.0, -2.193], [-1.553, 2.69, -2.193], [3.106, 0.0, -2.193], [1.553, 2.69, -2.193], [0.0, 0.0, -0.294], [-1.553, 2.69, -0.294], [3.106, 0.0, -0.294], [1.553, 2.69, -0.294], [1.553, 4.483, 0.294], [3.106, 1.793, 0.294], [-1.553, 4.483, 0.294], [0.0, 1.793, 0.294], [1.553, 4.483, 2.193], [3.106, 1.793, 2.193], [-1.553, 4.483, 2.193], [0.0, 1.793, 2.193], [0.0, 0.0, 2.781], [-1.553, 2.69, 2.781], [3.106, 0.0, 2.781], [1.553, 2.69, 2.781], [0.0, 0.001, 4.698], [-1.553, 2.69, 4.697], [3.106, 0.001, 4.698], [1.553, 2.69, 4.697], [1.553, 4.483, 5.254], [3.106, 1.794, 5.256], [-1.553, 4.483, 5.254], [-0.0, 1.794, 5.256], [-1.552, 4.482, 7.18], [1.554, 4.482, 7.18], [0.001, 1.797, 7.187], [3.107, 1.797, 7.187], [3.106, 5.379, 7.721], [0.0, 5.379, 7.721], [1.554, 2.694, 7.724], [-1.552, 2.694, 7.724], [-0.0, 5.377, 9.65], [3.106, 5.377, 9.65], [1.553, 2.689, 9.667], [4.659, 2.689, 9.667], [-0.0, 1.763, 10.215], [3.106, 1.763, 10.215], [1.552, 4.508, 10.236], [-1.554, 4.508, 10.236], [1.552, 2.728, 11.791], [-1.554, 2.727, 11.791], [-0.002, 4.186, 12.927], [3.104, 4.186, 12.927], [-0.001, 1.338, 12.994], [3.104, 1.338, 12.994], [-1.555, 2.777, 14.33], [1.55, 2.777, 14.33], [4.657, 0.065, 14.396], [1.551, 0.065, 14.396], [3.105, 1.426, 15.73], [-0.001, 1.426, 15.73], [3.105, 4.101, 15.733], [-0.001, 4.101, 15.733], [1.552, 2.761, 17.09], [-1.554, 2.761, 17.09], [4.658, 0.073, 17.109], [1.552, 0.073, 17.109], [3.106, 1.418, 18.469], [-0.0, 1.418, 18.469], [3.106, 4.105, 18.471], [-0.0, 4.105, 18.471], [1.552, 2.741, 19.83], [-1.553, 2.741, 19.83], [4.658, 0.089, 19.832], [1.553, 0.089, 19.832]]}, "structure_relaxed_in_r2scan": {"lattice_angstrom": [[6.212, 0.0, 0.0], [-3.106, 5.38, 0.0], [-0.001, -1.271, 36.505]], "species": ["Zn", "Zn", "Zn", "Zn", "Ni", "Ni", "Ni", "Ni", "Zn", "Zn", "Zn", "Zn", "N", "N", "N", "N", "Al", "Al", "Al", "Al", "N", "N", "N", "N", "Al", "Al", "Al", "Al", "N", "N", "N", "N", "Al", "Al", "Al", "Al", "N", "N", "N", "N", "Al", "Al", "Al", "Al", "N", "N", "N", "N", "Al", "Al", "Al", "Al", "N", "N", "N", "N", "Al", "Al", "Al", "Al", "N", "N", "N", "N", "Al", "Al", "Al", "Al", "N", "N", "N", "N", "Al", "Al", "Al", "Al", "N", "N", "N", "N", "Al", "Al", "Al", "Al", "Ni", "Ni", "Zn", "Zn", "Zn", "Zn", "Ni", "Ni", "Ni", "Ni", "Zn", "Zn", "Zn", "Zn", "Ni", "Ni", "Ni", "Ni", "Zn", "Zn", "Zn", "Zn", "Ni", "Ni", "Ni", "Ni"], "cartesian_positions_angstrom": [[-3.105, 5.377, -15.284], [0.001, 5.377, -15.283], [3.106, 2.688, -15.176], [0.001, 2.688, -15.176], [1.554, 1.264, -13.912], [4.66, 1.264, -13.912], [1.554, 4.111, -13.91], [-1.553, 4.111, -13.91], [3.106, 0.006, -12.294], [0.001, 0.006, -12.294], [1.553, 2.682, -12.069], [4.659, 2.682, -12.069], [3.106, 0.001, -10.266], [-0.0, 0.001, -10.266], [4.658, 2.687, -10.157], [1.553, 2.687, -10.157], [-1.553, 4.502, -9.676], [1.553, 4.502, -9.676], [-0.0, 1.772, -9.641], [3.106, 1.772, -9.641], [-1.553, 4.49, -7.755], [1.553, 4.49, -7.755], [-0.0, 1.787, -7.738], [3.106, 1.787, -7.738], [-1.553, 2.693, -7.18], [1.553, 2.693, -7.18], [3.106, 5.376, -7.167], [3.106, -0.003, -7.167], [-0.0, -0.002, -5.26], [-1.553, 2.691, -5.266], [3.106, -0.002, -5.26], [1.553, 2.691, -5.267], [1.553, 4.482, -4.687], [3.106, 1.794, -4.692], [-1.553, 4.482, -4.687], [-0.0, 1.794, -4.692], [1.553, 4.483, -2.781], [3.106, 1.793, -2.781], [-1.553, 4.483, -2.781], [0.0, 1.793, -2.781], [0.0, 0.0, -2.193], [-1.553, 2.69, -2.193], [3.106, 0.0, -2.193], [1.553, 2.69, -2.193], [0.0, 0.0, -0.294], [-1.553, 2.69, -0.294], [3.106, 0.0, -0.294], [1.553, 2.69, -0.294], [1.553, 4.483, 0.294], [3.106, 1.793, 0.294], [-1.553, 4.483, 0.294], [0.0, 1.793, 0.294], [1.553, 4.483, 2.193], [3.106, 1.793, 2.193], [-1.553, 4.483, 2.193], [0.0, 1.793, 2.193], [0.0, 0.0, 2.781], [-1.553, 2.69, 2.781], [3.106, 0.0, 2.781], [1.553, 2.69, 2.781], [-0.0, 0.002, 4.69], [-1.553, 2.69, 4.689], [3.106, 0.002, 4.69], [1.553, 2.69, 4.689], [1.553, 4.483, 5.262], [3.106, 1.795, 5.265], [-1.553, 4.483, 5.262], [-0.0, 1.795, 5.265], [-1.553, 4.481, 7.169], [1.553, 4.481, 7.169], [-0.0, 1.797, 7.177], [3.106, 1.797, 7.177], [3.106, 5.377, 7.743], [-0.0, 5.377, 7.743], [1.553, 2.694, 7.753], [-1.553, 2.694, 7.753], [-0.0, 5.371, 9.644], [3.106, 5.371, 9.644], [1.553, 2.686, 9.662], [4.658, 2.686, 9.662], [-0.0, 1.753, 10.245], [3.106, 1.753, 10.245], [1.553, 4.511, 10.279], [-1.553, 4.511, 10.279], [1.552, 2.734, 11.788], [-1.554, 2.734, 11.788], [-0.001, 4.181, 12.94], [3.105, 4.181, 12.94], [0.0, 1.347, 13.003], [3.106, 1.347, 13.003], [-1.554, 2.773, 14.353], [1.552, 2.773, 14.353], [4.659, 0.061, 14.393], [1.553, 0.061, 14.393], [3.106, 1.414, 15.745], [-0.0, 1.414, 15.745], [3.106, 4.111, 15.753], [-0.0, 4.111, 15.753], [1.553, 2.762, 17.102], [-1.553, 2.762, 17.102], [4.658, 0.073, 17.145], [1.552, 0.073, 17.145], [3.106, 1.423, 18.496], [-0.0, 1.423, 18.496], [3.106, 4.102, 18.502], [-0.0, 4.102, 18.502], [1.553, 2.746, 19.869], [-1.553, 2.746, 19.869], [4.659, 0.09, 19.874], [1.553, 0.09, 19.874]]}}], "notes_on_the_results": {"notes": ["the search could add or remove atoms at the chemical potentials given, as if from a reservoir, and the interface energy includes what that gained; had the two crystals been their only source, with pure elements left over, the same cells would give 2.18 J/m², or less if those elements reacted in turn"]}, "run_times": ["structure search with the learned potential PET-MAD, 5 runs (110 to 225 atoms): 533 to 1,317 s each on 16 vCPUs (AMD EPYC, Intel Xeon).", "r²SCAN relaxation in our DFT code, 4 runs (110 to 225 atoms): 194 to 749 s each on 16 vCPUs (AMD EPYC, Intel Xeon).", "r²SCAN single point in our DFT code (184 atoms): 3,859 s on 16 vCPUs (Intel Xeon).", "r²SCAN single point in our DFT code, 3 runs (110 to 225 atoms): 135 to 292 s each on 16 vCPUs (Intel Xeon)."]}